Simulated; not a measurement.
{"formula": "C11H12N4O", "space_group": "C2/c", "property": "relaxed structure and formation energy", "method": {"name": "r²SCAN+rVV10", "program": "dft", "known_error": "On molecular and organic crystals with hydrogen in our tests, none with a Hubbard U, it put 14 formation energies 0.1 eV per atom below their measured enthalpies, and made volumes 5% too small, on average. Its competing phases and elements may have used any of our builds. Put on one zero, their energies agreed within 0.13 meV per atom in nine of ten, but about one magnetic run in fifty ended in another state."}, "notes": ["The hull is built from a list of measured and predicted phases of these elements, in the same method. Most of those were relaxed by a learned potential and then loosely by DFT, which in a few left the potential's cell as it was.", "The formation energy leaves out zero-point energy, which matters with so much hydrogen, and in our tests those of compounds rich in N–H bonds lay 0.06 to 0.19 eV per atom below their measured enthalpies.", "The cohesive energy is relative to free atoms, and not to free molecules.", "An organic compound can lie far above the hull and still keep, since its bonds change only over high barriers.", "The groups are judged by their atoms' distances, and leave out bonds to metals.", "A label such as C1 counts that element's sites, in the structure's order.", "The formation energy is relative to graphite, H₂ molecules, O₂ molecules and N₂ molecules.", "Our list of phases has no other structure of this formula, so none was compared.", "In a crystal of molecules, the gap in r²SCAN+rVV10 was typically 35 to 45% narrower than by G₀W₀ in our tests."], "structure": {"cell": {"a": 14.342, "b": 4.549, "c": 15.879, "beta": 108.52}, "sites": [["C", "4e", 0, -0.0197, 0.25], ["C", "8f", 0.095, 0.2943, 0.0087], ["C", "8f", 0.139, 0.5008, 0.4688], ["C", "8f", 0.2103, 0.363, 0.1437], ["C", "8f", 0.2245, 0.3577, 0.5197], ["C", "8f", 0.2402, 0.0699, 0.39], ["H", "8f", 0.0293, 0.1803, 0.969], ["H", "8f", 0.0483, 0.3957, 0.7062], ["H", "8f", 0.0799, 0.0568, 0.6656], ["H", "8f", 0.1055, 0.4571, 0.3986], ["H", "8f", 0.1743, 0.1695, 0.3455], ["H", "8f", 0.2379, 0.3041, 0.2136], ["O", "4e", 0, 0.2565, 0.25], ["N", "8f", 0.0515, 0.1727, 0.7069], ["N", "8f", 0.129, 0.2241, 0.0947]], "relaxed_in": "r²SCAN+rVV10", "before_relaxation": {"source": "a measured one from the Crystallography Open Database", "space_group": "C2/c", "cell": {"a": 14.999, "b": 4.603, "c": 16.068, "beta": 108.53}, "sites": [["C", "4e", 0, 0.0029, 0.25], ["C", "8f", 0.1015, 0.3092, 0.0161], ["C", "8f", 0.1426, 0.4934, 0.4737], ["C", "8f", 0.2161, 0.3756, 0.1462], ["C", "8f", 0.226, 0.355, 0.5212], ["C", "8f", 0.2372, 0.0751, 0.39], ["H", "8f", 0.0417, 0.213, 0.9798], ["H", "8f", 0.0439, 0.342, 0.7061], ["H", "8f", 0.0716, 0.047, 0.672], ["H", "8f", 0.1103, 0.458, 0.4096], ["H", "8f", 0.1756, 0.163, 0.3489], ["H", "8f", 0.2426, 0.327, 0.2087], ["O", "4e", 0, 0.2744, 0.25], ["N", "8f", 0.0447, 0.1496, 0.7035], ["N", "8f", 0.1366, 0.2404, 0.101]]}}, "values": {"formation_energy_eV_per_atom": -0.145, "energy_above_hull_meV_per_atom": 155, "cohesive_energy_eV_per_atom": 4.96, "band_gap_eV": 3.21, "gap_is_direct": false, "least_direct_gap_eV": 3.25, "density_g_per_cm3": 1.46, "volume_Å3_per_atom": 8.77, "magnetic_order": "none", "covalent_groups_of_non_metals_per_formula_unit": {"CH4N2O": 1, "C10H8N2": 1}, "dimensions_of_bonding": 0, "is_polar": false, "nearest_neighbours_Å": {"H–N": 1.01, "C–H": 1.08, "C–O": 1.26, "C–N": 1.33, "C–C": 1.38}, "neighbours": {"C1": "1 O at 1.26 Å and 2 N at 1.35 Å", "C2 and C4": "1 H at 1.09 Å, 1 N at 1.33 to 1.34 Å and 1 C at 1.38 to 1.39 Å (N–C–C 124°)", "C3 and C6": "1 H at 1.08 Å and 2 C at 1.38 to 1.40 Å (C–C–C 119°)", "C5": "3 C (2 at 1.40 and 1 at 1.48 Å)", "H1, H4, H5 and H6": "1 C at 1.08 to 1.09 Å", "H2": "1 N at 1.01 Å, facing 1 O at 1.94 Å (N–H···O 146°)", "H3": "1 N at 1.02 Å, facing 1 N at 1.97 Å (N–H···N 171°)", "O": "1 C at 1.26 Å", "N1": "2 H at 1.01 and 1.02 Å (122° apart) and 1 C at 1.35 Å", "N2": "2 C at 1.33 and 1.34 Å (117° apart)"}, "lowest_mixture_of_other_formulas": [{"formula": "NH3", "space_group": "P2_13", "share_of_atoms": 0.429, "formation_energy_eV_per_atom": -0.365, "structure_is_from": "the Materials Project"}, {"formula": "C", "share_of_atoms": 0.375}, {"formula": "NH4CH2O2N", "space_group": "Ibam", "share_of_atoms": 0.196, "formation_energy_eV_per_atom": -0.731, "structure_is_from": "the Materials Project"}], "energy_above_that_mixture_meV_per_atom": 155}, "measured": ["Measured at 150 K: a = 14.999 Å, b = 4.603 Å, c = 16.068 Å and β = 108.53° (Tothadi, CrystEngComm, 2014; COD 7216705). The relaxed volume is 6.6% smaller. In the measured cell, the relaxed fractional coordinates put every atom but H within 0.15 Å of its measured place, and every H within 0.26 Å. A measured place of H is often rough, above all where it was found with X-rays, which hardly see H and put it too near the atom that it is bonded to."], "notes_on_the_results": {"notes": ["DFT reaches this structure both by itself and after a learned potential has taken the relaxation's first steps. No distortion of lower symmetry was looked for, except any that an order of spins or orbitals brings, so the crystal may be unstable against one.", "Its volume ends 7% smaller than in the measured structure from which it began. The calculation leaves out thermal and zero-point expansion.", "The strongest bonds, judged by their lengths, form separate C₁₀H₈N₂ and CH₄ON₂ groups, and the shortest contact between those is H–O at 1.94 Å. That joins two of one kind of part, and not parts of different kinds. Between atoms other than H it is O–N at 2.84 Å.", "No moments survive from a start with parallel spins.", "The band gap is indirect, from the zone-boundary point k = (1, 0, 0) to a point near k = (0.05, 0.46, −0.03). The least direct gap lies at a point near k = (0.06, 0.49, 0). Here k is in the reciprocal axes of the conventional cell."]}, "run_times": {"relaxation_and_ground_state": ["The learned potential PET-MAD, first guess at the structure, which DFT may not use (56 atoms): 57 s on 4 vCPUs (AMD EPYC).", "r²SCAN+rVV10 single point, 2 runs (56 atoms, 25 k-points, spin-polarised): 14 s each on 16 vCPUs (Intel Xeon).", "r²SCAN+rVV10 relaxation, 5 runs (56 atoms): from 18 s (25 k-points, 2 steps) to 52 s (25 k-points, 5 steps) on 16 vCPUs (Intel Xeon), summing to 2.6 min.", "r²SCAN+rVV10 single point with band energies, 3 runs (56 atoms, 25 k-points): from 12 s (bands at 29 k-points) to 15 s (bands at 51 k-points) on 16 vCPUs (Intel Xeon), summing to 39 s.", "Together these used 64 vCPU-minutes."]}}